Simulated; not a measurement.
{"formula": "Y3ScGe2C", "space_group": "Immm", "property": "band gap", "method": {"name": "HSE06, without phonons or spin–orbit coupling", "program": "dft", "known_error": "In our tests HSE06 closed several narrow gaps, of up to 0.3 eV, and an optical one of 0.75 eV. A zero can also be false where the real crystal has a lower symmetry."}, "structure": {"cell": {"a": 4.434, "b": 4.639, "c": 15.172}, "sites": [["Y", "2a", 0, 0, 0], ["Y", "4j", 0.5, 0, 0.3334], ["Sc", "2c", 0.5, 0.5, 0], ["Ge", "4j", 0.5, 0, 0.1367], ["C", "2d", 0.5, 0, 0.5]], "relaxed_in": "r²SCAN", "starting_structure": "a calculated one from the Alexandria database"}, "values": {"band_gap_eV": 0.0}, "ground_state": {"method": "r²SCAN", "program": "dft", "energy_above_hull_meV_per_atom": 33, "band_gap_eV": 0.0, "magnetic_order": "none"}, "notes_on_the_results": {"notes": ["The valence and conduction bands overlap, by at least 0.30 eV."]}, "run_times": {"this_property": ["HSE06 single point with band energies (7 atoms, 144 k-points, bands at 5 k-points): 20 s on 16 vCPUs (AMD EPYC)."]}}